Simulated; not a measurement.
{"material": "amorphous Hf₀.₈Y₀.₂O₁.₉ on 4H-SiC", "family": "amorphous insulators on GaN and silicon carbide", "design": {"channel": "4H-SiC", "host": "Hf", "guest": "Y", "share": 0.2, "nitrogen": 0}, "what": "one cell of amorphous Hf₀.₈Y₀.₂O₁.₉", "formula": "Hf24Y6O57", "method": "Quenched from the melt with the learned potential PET-MAD, which also gave the vibrations, and relaxed with its cell in r²SCAN (our DFT code). The gap with vibrations is from one snapshot, so its difference from the gap at rest is noisy. A gap is at Γ. It passes over one filled level for every 20 anions, and up to as many empty ones that are spread over fewer than ten atoms. The optical permittivity is from r²SCAN in VASP.", "check_against_measurements": {"summary": "Barriers for holes were compared with 18 photoemission values from three groups, mostly of simple oxides on GaN. A change of insulator within one group's values was 0.63 eV off, against 1.03 eV for predicting no change, but among the metal oxides alone it was hardly better than predicting no change. Barriers for electrons failed the same check (1.6 eV off, no better than no change), and oxynitrides, the interface's own dipole and the other properties are unchecked.", "properties": {"barrier for holes": {"bar": "missed, with an error in a change of 0.63 eV, where 0.5 was allowed and predicting no change gives 1.03", "least_change_taken_as_resolved": "0.65 eV"}}, "failed": {"barrier for electrons": "an error in a change of 1.63 eV, against a bar of 0.50 and 1.60 for predicting no change"}}, "known_limit": "Against 12 measured cases on GaN and SiC, ten of this method's conduction edges were within about 0.8 eV, as often high as low. MgO's was about 3 eV too low, and that of an oxide of Al and Ti 1.5 eV too high. So a change in the barrier for electrons between insulators was no better than predicting none.", "caveats": ["By our own rule, a cell is partly crystallised if its cations' strongest Bragg peak is over half a perfect crystal's. Glassy ones have 0.15 to 0.4 of it, and some lie between.", "The hybrid's gaps of these glasses can miss those of real films by about 2 eV either way. Silica's is 9.9 eV against a measured 8.9 (Afanas'ev and Stesmans, 2000), and MgO's barriers on GaN are 2.3 eV for holes and 0.1 for electrons, against a measured 1.2 and 2.8 (Supardan and colleagues, 2019)."], "quench_ps": 14.1, "partly_crystallised": true, "density_g_cm3": 8.104, "optical_permittivity_zz": 3.981, "gap_ev": {"r2scan": 4.704, "hse06": 5.76, "dielectric_dependent_pbe0": 6.522, "dielectric_dependent_pbe0_with_vibrations": 6.227}, "cations": {"Hf": {"anions_around": 6.292, "median_bond_angstrom": 2.095}, "Y": {"anions_around": 6.5, "median_bond_angstrom": 2.3}}, "largest_force_left_ev_angstrom": 0.053, "structure_from_learned_potential": {"lattice_angstrom": [[10.538, 0.0, 0.0], [0.0, 10.538, 0.0], [0.0, 0.0, 10.538]], "sites_fractional": [["O", 0.7558, 0.3737, 0.184], ["O", 0.0488, 0.4957, 0.9452], ["O", 0.717, 0.4531, 0.4412], ["Hf", 0.8366, 0.5102, 0.2972], ["O", 0.9309, 0.3089, 0.3587], ["Hf", 0.3515, 0.6052, 0.6776], ["O", 0.2658, 0.9296, 0.9261], ["O", 0.2261, 0.9656, 0.6459], ["O", 0.7691, 0.265, 0.8142], ["Hf", 0.2121, 0.1389, 0.7447], ["O", 0.4591, 0.723, 0.5558], ["O", 0.4895, 0.8945, 0.0418], ["O", 0.918, 0.3313, 0.6152], ["Hf", 0.8791, 0.1926, 0.1984], ["O", 0.6743, 0.599, 0.2456], ["Hf", 0.9165, 0.1468, 0.7556], ["O", 0.8906, 0.6765, 0.3912], ["O", 0.0824, 0.4907, 0.4964], ["Hf", 0.3095, 0.1218, 0.3238], ["Hf", 0.272, 0.4705, 0.2577], ["O", 0.4592, 0.2157, 0.4123], ["O", 0.6116, 0.273, 0.6187], ["O", 0.4678, 0.4262, 0.2694], ["O", 0.8901, 0.0034, 0.1393], ["O", 0.511, 0.6161, 0.0071], ["Y", 0.7843, 0.8235, 0.7268], ["O", 0.0568, 0.8152, 0.1883], ["Hf", 0.5759, 0.2723, 0.2392], ["O", 0.4194, 0.1151, 0.6814], ["O", 0.06, 0.276, 0.8181], ["O", 0.0903, 0.5203, 0.2176], ["Hf", 0.7003, 0.6542, 0.0553], ["O", 0.3414, 0.6342, 0.3238], ["Hf", 0.1091, 0.3128, 0.001], ["O", 0.0626, 0.0301, 0.8372], ["O", 0.1208, 0.8029, 0.4465], ["O", 0.5998, 0.9321, 0.6597], ["O", 0.5424, 0.3465, 0.036], ["Y", 0.0856, 0.9799, 0.0542], ["O", 0.1711, 0.6707, 0.6688], ["O", 0.7893, 0.0131, 0.83], ["Y", 0.2527, 0.8122, 0.2868], ["Hf", 0.4172, 0.9085, 0.6012], ["Y", 0.6972, 0.9693, 0.0189], ["O", 0.2372, 0.2805, 0.6171], ["O", 0.7023, 0.1629, 0.1033], ["O", 0.1317, 0.1011, 0.3943], ["Hf", 0.045, 0.9698, 0.5018], ["Hf", 0.8788, 0.8285, 0.258], ["O", 0.7919, 0.108, 0.6099], ["Hf", 0.4267, 0.3033, 0.5819], ["Hf", 0.7241, 0.3256, 0.9881], ["Hf", 0.0682, 0.6417, 0.0666], ["O", 0.549, 0.0976, 0.9065], ["O", 0.0799, 0.18, 0.1365], ["Hf", 0.3918, 0.0611, 0.0141], ["O", 0.8916, 0.9489, 0.4013], ["Hf", 0.7689, 0.2744, 0.5034], ["Hf", 0.3795, 0.76, 0.9616], ["O", 0.0469, 0.7812, 0.9273], ["Y", 0.9112, 0.4607, 0.7888], ["Hf", 0.0186, 0.6595, 0.5402], ["Hf", 0.6253, 0.1105, 0.7303], ["Hf", 0.1458, 0.8395, 0.7782], ["O", 0.7189, 0.7776, 0.9106], ["O", 0.9861, 0.8567, 0.6571], ["O", 0.7195, 0.185, 0.3426], ["Hf", 0.4152, 0.4555, 0.9481], ["O", 0.8838, 0.6382, 0.1339], ["Y", 0.5312, 0.5823, 0.3956], ["O", 0.7573, 0.5069, 0.9337], ["O", 0.2667, 0.9957, 0.173], ["O", 0.2725, 0.4098, 0.0698], ["O", 0.8822, 0.6296, 0.6744], ["Hf", 0.0832, 0.2995, 0.4877], ["O", 0.3668, 0.7947, 0.7619], ["O", 0.9122, 0.287, 0.0266], ["O", 0.2301, 0.313, 0.3525], ["O", 0.4004, 0.4828, 0.5306], ["O", 0.3065, 0.5981, 0.8707], ["O", 0.4295, 0.4233, 0.7618], ["O", 0.7156, 0.8235, 0.1642], ["O", 0.0487, 0.1326, 0.6134], ["O", 0.3654, 0.9574, 0.4185], ["O", 0.2691, 0.1932, 0.9258], ["O", 0.2556, 0.709, 0.0927], ["O", 0.4369, 0.1585, 0.1733]]}, "structure_after_r2scan": {"lattice_angstrom": [[10.635, 0.22, 0.225], [0.22, 10.552, -0.106], [0.225, -0.106, 10.471]], "sites_fractional": [["O", 0.8402, 0.3646, 0.1674], ["O", 0.0578, 0.497, 0.9607], ["O", 0.7383, 0.4652, 0.4406], ["Hf", 0.8494, 0.5188, 0.2852], ["O", 0.9373, 0.2704, 0.3883], ["Hf", 0.3503, 0.6358, 0.661], ["O", 0.2558, 0.9006, 0.9344], ["O", 0.2419, 0.9586, 0.6686], ["O", 0.724, 0.248, 0.8229], ["Hf", 0.2218, 0.1462, 0.7427], ["O", 0.455, 0.7358, 0.5268], ["O", 0.4775, 0.8698, 0.0488], ["O", 0.9077, 0.3338, 0.6452], ["Hf", 0.8685, 0.166, 0.2262], ["O", 0.6753, 0.576, 0.2311], ["Hf", 0.9059, 0.1568, 0.7669], ["O", 0.8833, 0.6951, 0.3911], ["O", 0.0711, 0.4947, 0.5178], ["Hf", 0.3058, 0.1231, 0.3351], ["Hf", 0.258, 0.475, 0.2537], ["O", 0.4533, 0.2198, 0.4074], ["O", 0.6163, 0.2494, 0.6054], ["O", 0.4526, 0.4275, 0.2714], ["O", 0.88, 0.9886, 0.1144], ["O", 0.5179, 0.6041, 0.9983], ["Y", 0.7729, 0.8277, 0.7251], ["O", 0.0586, 0.8203, 0.1872], ["Hf", 0.5579, 0.2648, 0.2366], ["O", 0.4222, 0.1088, 0.6817], ["O", 0.1287, 0.313, 0.8002], ["O", 0.0707, 0.5291, 0.2329], ["Hf", 0.694, 0.6572, 0.051], ["O", 0.3131, 0.6274, 0.3502], ["Hf", 0.112, 0.3102, 0.9912], ["O", 0.0532, 0.0405, 0.8441], ["O", 0.0914, 0.8325, 0.4435], ["O", 0.6092, 0.9378, 0.6484], ["O", 0.5625, 0.3549, 0.0506], ["Y", 0.082, 0.987, 0.0542], ["O", 0.1696, 0.6959, 0.6605], ["O", 0.7801, 0.0149, 0.8258], ["Y", 0.2427, 0.8171, 0.2981], ["Hf", 0.4259, 0.9177, 0.5999], ["Y", 0.6886, 0.9697, 0.0231], ["O", 0.254, 0.2593, 0.5855], ["O", 0.7121, 0.1709, 0.1093], ["O", 0.13, 0.1003, 0.406], ["Hf", 0.9997, 0.004, 0.5013], ["Hf", 0.8717, 0.8356, 0.2475], ["O", 0.8294, 0.1036, 0.5931], ["Hf", 0.4357, 0.2998, 0.592], ["Hf", 0.7482, 0.3319, 0.9939], ["Hf", 0.07, 0.6499, 0.0718], ["O", 0.5327, 0.0758, 0.9168], ["O", 0.0391, 0.1867, 0.1246], ["Hf", 0.3774, 0.0355, 0.0238], ["O", 0.8847, 0.0003, 0.3544], ["Hf", 0.7759, 0.2886, 0.5102], ["Hf", 0.3804, 0.7415, 0.9546], ["O", 0.0416, 0.774, 0.9258], ["Y", 0.9453, 0.479, 0.7908], ["Hf", 0.0133, 0.6762, 0.5349], ["Hf", 0.6139, 0.1122, 0.746], ["Hf", 0.1172, 0.8587, 0.7759], ["O", 0.7146, 0.7842, 0.9136], ["O", 0.9705, 0.8748, 0.6539], ["O", 0.7062, 0.2152, 0.3457], ["Hf", 0.4245, 0.4347, 0.9475], ["O", 0.881, 0.6561, 0.1329], ["Y", 0.5261, 0.5786, 0.3879], ["O", 0.7747, 0.5115, 0.9363], ["O", 0.2529, 0.0007, 0.1832], ["O", 0.2751, 0.3974, 0.066], ["O", 0.8885, 0.6453, 0.6772], ["Hf", 0.0857, 0.3019, 0.5006], ["O", 0.4113, 0.7868, 0.7602], ["O", 0.928, 0.2836, 0.9204], ["O", 0.2149, 0.3176, 0.3433], ["O", 0.4373, 0.4863, 0.5638], ["O", 0.3363, 0.5762, 0.8432], ["O", 0.4374, 0.333, 0.7913], ["O", 0.7022, 0.8248, 0.1745], ["O", 0.0583, 0.1419, 0.6311], ["O", 0.3645, 0.9612, 0.4204], ["O", 0.2489, 0.1576, 0.9431], ["O", 0.2598, 0.6773, 0.0976], ["O", 0.437, 0.1426, 0.1737]]}, "run_times": ["r²SCAN and HSE06 on the channel's crystal in our DFT code (8 atoms): 8 s on 16 vCPUs (Intel Xeon).", "melt, quench and vibrations of the glass with PET-MAD, 6 runs (87 atoms): 1,227 to 1,283 s each on 4 vCPUs (AMD EPYC).", "r²SCAN relaxation of the glass in our DFT code, 6 runs (87 atoms): 89 to 566 s each on 16 vCPUs (AMD EPYC, Intel Xeon).", "levels of the glass in our DFT code, once with HSE06 and twice with dielectric-dependent PBE0, 6 runs (87 atoms): 328 to 394 s each on 16 vCPUs (AMD EPYC).", "melt and quench of the insulator on the channel with PET-MAD, 10 runs (267 atoms): 871 to 2,820 s each on 16 vCPUs (AMD EPYC, Intel Xeon).", "r²SCAN relaxation of the stack in our DFT code, 10 runs (363 atoms): 194 to 399 s each on 16 vCPUs (AMD EPYC, Intel Xeon)."]}